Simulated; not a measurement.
{"formula": "La6Ge3TeS2", "space_group": "C2/m", "property": "electric field gradients and quadrupole couplings", "method": {"name": "r²SCAN+rVV10", "program": "dft", "known_error": "In our tests on 74 crystals, 83 quadrupole couplings of various elements lay typically 10% from the measured ones, and within 25% four times in five, though small ones can be far off."}, "notes": ["The gradients are for atoms at rest. Vzz is the tensor's principal value of largest size. A coupling is the size of eQVzz/h, for the isotope's tabulated quadrupole moment Q (Stone, IAEA, INDC(NDS)-0833, 2021). A site's number counts its element's sites in the structure's order.", "Spin–orbit coupling is left out, which can move the gradients at and beside Te. In our tests it moved some heavy elements' by next to nothing, and Bi's in Bi₂Se₃ by over half."], "caution": "The crystal's structure or ground state is in some doubt; see the notes after the results.", "values": {"sites": {"La1": {"Vzz_1e21_V_per_m2": 1.2, "asymmetry": 0.42, "Vzz_axis": "at 71° to its shortest bond (to S)", "isotope": "139La", "quadrupole_coupling_size_MHz": 6.0, "highest_NQR_line_MHz": 1.26}, "La2": {"Vzz_1e21_V_per_m2": -2.6, "asymmetry": 0.17, "Vzz_axis": "along its bonds to Ge and Te", "isotope": "139La", "quadrupole_coupling_size_MHz": 13.0, "highest_NQR_line_MHz": 2.77}, "La3": {"Vzz_1e21_V_per_m2": 2.61, "asymmetry": 0.19, "Vzz_axis": "along its bonds to Ge and S", "isotope": "139La", "quadrupole_coupling_size_MHz": 13.0, "highest_NQR_line_MHz": 2.78}, "Ge1": {"Vzz_1e21_V_per_m2": -1.45, "asymmetry": 0.35, "isotope": "73Ge", "quadrupole_coupling_size_MHz": 6.86, "highest_NQR_line_MHz": 1.13}, "Ge2": {"Vzz_1e21_V_per_m2": -1.1, "asymmetry": 0.29, "isotope": "73Ge", "quadrupole_coupling_size_MHz": 5.21, "highest_NQR_line_MHz": 0.863}, "Te": {"Vzz_1e21_V_per_m2": -4.35, "asymmetry": 0.59}, "S": {"Vzz_1e21_V_per_m2": -1.08, "asymmetry": 0.49, "isotope": "33S", "quadrupole_coupling_size_MHz": 1.8, "highest_NQR_line_MHz": 0.937}}}, "structure": {"cell": {"a": 19.066, "b": 4.377, "c": 8.774, "beta": 103.06}, "sites": [["La", "4i", 0.1666, 0, 0.0844], ["La", "4i", 0.1735, 0, 0.5858], ["La", "4i", 0.4988, 0, 0.2329], ["Ge", "2a", 0, 0, 0], ["Ge", "4i", 0.3351, 0, 0.6693], ["Te", "2c", 0, 0, 0.5], ["S", "4i", 0.3315, 0, 0.1641]], "relaxed_in": "r²SCAN+rVV10", "starting_structure": "a calculated one from the Alexandria database"}, "ground_state": {"method": "r²SCAN+rVV10", "program": "dft", "energy_above_hull_meV_per_atom": 49, "magnetic_order": "none"}, "notes_on_the_results": {"notes": ["At Ge1, Ge2, Te and S, a coarser mesh of k-points may change the gradient by up to a quarter, or by 0.04 × 10²¹ V/m² where it is small.", "The remaining notes are on the crystal's structure and ground state.", "The ground state's bands, in r²SCAN+rVV10, touch or overlap only slightly, and that functional can close a real gap."]}, "run_times": {"this_property": ["r²SCAN+rVV10 single point with electric field gradients, 2 runs (12 atoms): 21 s (288 k-points) and 32 s (648 k-points) on 16 vCPUs (AMD EPYC)."]}}